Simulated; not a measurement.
{"formula": "GdPtBi", "space_group": "F-43m", "property": "band gap", "method": {"name": "HSE06, without phonons or spin–orbit coupling", "program": "dft", "known_error": "In our tests HSE06 closed several narrow gaps, of up to 0.3 eV, and an optical one of 0.75 eV. A zero can also be false where the real crystal has a lower symmetry."}, "notes": ["The run keeps the crystal's symmetry, so it could miss a gap that needs orbitals or charges to order."], "caution": "The crystal's structure or ground state is in some doubt; see the notes after the results.", "structure": {"cell": {"a": 6.711}, "sites": [["Gd", "4a", 0, 0, 0], ["Pt", "4c", 0.25, 0.25, 0.25], ["Bi", "4b", 0.5, 0.5, 0.5]], "relaxed_in": "r²SCAN+rVV10", "starting_structure": "a calculated one from the Materials Project"}, "values": {"band_gap_eV": 0.0}, "ground_state": {"method": "r²SCAN+rVV10", "program": "dft", "energy_above_hull_meV_per_atom": 0, "band_gap_eV": 0.0, "band_gap_with_spin_orbit_eV": 0.0, "magnetic_order": "antiferromagnetic"}, "notes_on_the_results": {"notes": ["The bands touch, cross or nearly do, so any gap is under 0.05 eV.", "The band edges aren't followed once the gap has closed, so how far the bands overlap or have crossed is unknown.", "The remaining notes are on the crystal's structure and ground state.", "The ground state's bands, in r²SCAN+rVV10, touch or overlap only slightly, and that functional can close a real gap.", "r²SCAN+rVV10 can choose the wrong magnetic order in a metal."]}, "run_times": {"this_property": ["HSE06 single point with band energies, 2 runs (6 atoms, 108 k-points, bands at 1 k-point, spin-polarised): 2.0 min each on 16 vCPUs (AMD EPYC).", "PBEsol+U single point, 2 runs (6 atoms, 25 k-points, spin-polarised): 4 to 5 s each on 4 vCPUs (Intel Xeon).", "PBEsol+U search for the lowest filling of the orbitals (6 atoms, 25 k-points, spin-polarised, light settings): 8 s on 4 vCPUs (Intel Xeon).", "Together these used 66 vCPU-minutes."]}}